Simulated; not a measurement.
{"formula": "Cu2O", "space_group": "I4_1/amd", "property": "relaxed structure and formation energy", "method": {"name": "r²SCAN", "program": "dft", "known_error": "On oxides and halides in our tests, it missed measured formation enthalpies by 0.07 eV per atom and volumes by 1% on average. Its competing phases and elements may have used one too. Put on one zero, their energies agreed within 0.13 meV per atom in nine of ten, but about one magnetic run in fifty ended in another state."}, "notes": ["The hull is built from a list of measured and predicted phases of these elements, in the same method. Most of those were relaxed by a learned potential and then loosely by DFT, which in a few left the potential's cell as it was.", "In our tests the cohesive energies of 22 transition metals missed by 0.4 eV per atom on average, and a compound carries its elements' errors in proportion.", "The formation energy is relative to fcc Cu and O₂ molecules.", "r²SCAN binds monovalent Cu in oxides too weakly against divalent Cu and the metal, by about 0.1 eV for each Cu atom in our test against measurement. So it makes Cu₂O unstable against CuO and Cu, though the real one is stable.", "r²SCAN puts Cu's and Ag's filled d levels too high, so such a compound's gap is typically 0.8 to 1.5 eV too narrow, and can close."], "caution": "Some of these results are doubtful; see the notes after them.", "values": {"formation_energy_eV_per_atom": -0.388, "energy_above_hull_meV_per_atom": 126, "cohesive_energy_eV_per_atom": 3.93, "band_gap_eV": 0.36, "gap_is_direct": false, "least_direct_gap_eV": 0.64, "density_g_per_cm3": 6.83, "volume_Å3_per_atom": 11.59, "magnetic_order": "none", "dimensions_of_bonding": 3, "is_polar": false, "nearest_neighbours_Å": {"Cu–O": 1.87}, "neighbours": {"Cu": "2 O at 1.87 Å (162° apart) and 6 Cu (4 at 2.68 and 2 at 2.69 Å)", "O": "4 Cu at 1.87 Å"}, "lowest_mixture_of_other_formulas": [{"formula": "CuO", "space_group": "C2/c", "share_of_atoms": 0.667, "formation_energy_eV_per_atom": -0.771, "structure_is_from": "the Materials Project"}, {"formula": "Cu", "share_of_atoms": 0.333}], "energy_above_that_mixture_meV_per_atom": 126}, "measured": ["Measured on Cu2O (Pn-3m): band gap 2.17 eV.", "Measured on Cu2O (cuprite, Pn-3m): band gap 2.06 eV.", "Measured on Cu2O (phase not stated): band gap 2.1 eV (298 K, from conductivity slope or optical absorption edge, not stated which).", "Measured on Cu2O (Pn-3m): band gap 2.02 eV.", "Measured on Cu2O (cuprite, Pn-3m): band gap 2.1 eV.", "Measured on Cu2O (cuprite, Pn-3m): band gap 2.2 eV.", "Measured on Cu2O (Pn-3m): cohesive energy 3.77 eV per atom (heats of formation).", "Measured on Cu2O (Pn-3m): cohesive energy 3.7721 eV per atom (0 K).", "Measured on Cu2O (cubic, Pn-3m): density 6 g/cm³.", "Measured on Cu2O (phase not stated): density 6 g/cm³ (cubic crystals).", "Measured on Cu2O (cuprite, Pn-3m): density 6.14 g/cm³ (from specific gravity).", "Measured on Cu2O (Pn-3m): formation enthalpy -39.8 kcal/mol (298 K).", "Measured on Cu2O (Pn-3m): formation enthalpy -169 kJ/mol (298 K).", "Measured on Cu2O (cubic, Pn-3m): formation enthalpy -166.7 kJ/mol, or -0.5759 eV/atom (298 K).", "Measured on Cu2O (Pn-3m): volume 12.96 Å³/atom (diffraction).", "Measured on Cu2O (Pn-3m): volume 12.97 Å³/atom (diffraction)."], "structure": {"origin_choice": 2, "cell": {"a": 3.702, "c": 10.151}, "sites": [["Cu", "8e", 0, 0.25, 0.1538], ["O", "4a", 0, 0.75, 0.125]], "relaxed_in": "r²SCAN", "before_relaxation": {"source": "a calculated one from the Open Quantum Materials Database", "space_group": "P4_32_12", "cell": {"a": 3.729, "c": 10.836}, "sites": [["Cu", "8b", 0.0115, 0.4868, 0.2562], ["O", "4a", 0.0113, 0.0113, 0]]}}, "notes_on_the_results": {"notes": ["DFT reaches this structure both by itself and after a learned potential has taken the relaxation's first steps. No distortion of lower symmetry was looked for, except any that an order of spins or orbitals brings, so the crystal may be unstable against one.", "With a gap as narrow as this crystal's, r²SCAN can put the wrong valley lowest, as it does in Ge.", "The crystal's relaxation began in space group P4_32_12 with 12 atoms in the primitive cell, and ended within 0.03 Å of the higher symmetry of space group I4_1/amd.", "Another structure of this formula, a measured one (COD 9007497) in space group Pn-3m, lies 100 meV per atom below the crystal. That structure has a formation energy of −0.487 eV per atom and 12.7 Å³ per atom, and is listed with 6 atoms in its primitive cell. On its own mesh of k-points, that structure's gap is 0.8 eV in r²SCAN (a full calculation, which looks between those k-points, may find it up to 1 eV narrower, or closed).", "No moments survive from a start with parallel spins.", "The band gap is indirect, from a point near k = (0.42, 0.28, 0.61) to Γ. The least direct gap lies at a point near k = (0.43, 0.43, 0). Here k is in the reciprocal axes of the conventional cell."]}, "run_times": {"relaxation_and_ground_state": ["The learned potential PET-MAD, first guess at the structure, which DFT may not use (12 atoms): 21 s on 4 vCPUs (AMD EPYC).", "r²SCAN single point, 10 runs: from 4 s (6 atoms, 200 k-points, light settings) to 17 s (12 atoms, 72 k-points, spin-polarised) on 4 vCPUs, summing to 96 s.", "r²SCAN relaxation, 5 runs: from 4 s (6 atoms, 243 k-points, 2 steps) to 29 s (12 atoms, 100 k-points, 11 steps) on 4 vCPUs, summing to 77 s.", "r²SCAN relaxation (12 atoms, 294 k-points, 2 steps): 7 s on 16 vCPUs (AMD EPYC).", "r²SCAN single point with band energies, 3 runs (6 atoms, 288 k-points): from 5 s (bands at 35 k-points) to 8 s (bands at 26 k-points) on 4 vCPUs, summing to 21 s.", "Together these used 16 vCPU-minutes."]}}